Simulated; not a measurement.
{"formula": "AgUNbO6", "space_group": "P-31c", "property": "effective masses", "method": {"name": "r²SCAN without spin–orbit coupling or phonons, as the bare bands' conductivity masses, averaged over each edge's carriers at 300 K", "program": "The DFT code and BoltzTraP2 26.3.1"}, "notes": ["A carrier's mass is the harmonic mean over directions.", "The distance to the next band is the least at one k-point, among the states within 0.1 eV of the edge.", "A density-of-states mass gives the effective density of states at 300 K, and can lie under the conductivity mass where a band isn't parabolic.", "In reality an actinide's 5f bands are much changed by spin–orbit coupling and by correlation, which are left out, so the figures for any edge that is made of them are only a rough guide.", "The remaining notes are on the crystal's structure and ground state.", "Where empty 5f levels set the gap, that in r²SCAN can be far narrower than a hybrid functional's, and we haven't tested it against measurement.", "With spin–orbit coupling a gap in r²SCAN is usually too narrow, so it needn't be nearer the real one than the gap without."], "caution": "Some of these results are doubtful; see the notes after them.", "structure": {"cell": {"a": 5.545, "c": 9.662}, "sites": [["Ag", "2b", 0, 0, 0], ["U", "2c", "1/3", "2/3", 0.25], ["Nb", "2d", "2/3", "1/3", 0.25], ["O", "12i", 0.0118, 0.3803, 0.6408]], "relaxed_in": "r²SCAN", "starting_structure": "a calculated one from the Alexandria database"}, "values": {"electron_mass_mₑ": 25, "electron_masses_by_direction_mₑ": {"in the ab plane": 21, "along c": 41}, "electron_density_of_states_mass_mₑ": 16, "effective_density_of_conduction_states_at_300_K_per_cm3": 1.6e+21, "conduction_bottom_at": "Γ", "distance_to_the_next_conduction_band_eV": 0.0, "hole_mass_mₑ": 2.5, "hole_masses_by_direction_mₑ": {"in the ab plane": 2.3, "along c": 3.1}, "hole_density_of_states_mass_mₑ": 4.8, "effective_density_of_valence_states_at_300_K_per_cm3": 2.7e+20, "valence_top_at": "M", "distance_to_the_next_valence_band_eV": 0.02}, "ground_state": {"method": "r²SCAN", "program": "dft", "energy_above_hull_meV_per_atom": 53, "magnetic_order": "none"}, "notes_on_the_results": {"notes": ["The gap of these bands, 1.35 eV, is well under HSE06's with spin–orbit coupling, 2.67, so their edges may be other states than the real ones, or have other shapes."], "on_the_method": {"known_error": "We have no test on bands as narrow as its electrons', whose masses depend strongly on the functional, and whose real carriers often hop as small polarons."}}, "run_times": {"this_property": ["r²SCAN single point with band energies (18 atoms, 48 k-points, bands at 40 k-points): 10 s on 4 vCPUs (AMD EPYC).", "r²SCAN single point with band energies, 3 runs (18 atoms, 48 k-points): from 12 s to 18 s (both of those: bands at 320 k-points) on 16 vCPUs (AMD EPYC), summing to 44 s.", "BoltzTraP2, band interpolation and Boltzmann transport (18 atoms, 8 bands, 159 irreducible k-points): 5 s on 4 vCPUs (Intel Xeon).", "Together these used 13 vCPU-minutes."]}}